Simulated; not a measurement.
{"title": "Selective deposition: MoCl₅ [molybdenum pentachloride] on a layer of the inhibitor SiMe₂(C₂H₄CF₃)(NMe₂) [(dimethylamino)dimethyl(3,3,3-trifluoropropyl)silane] on bare W(110)", "layer": {"each_molecule_binds_by": "SiMe₂(C₂H₄CF₃)(NMe₂) → SiC₆H₁₃NF₃* + CH₃*", "molecules_in_the_full_cell": 2, "molecules_per_nm2": 1.3, "note": "The layer is taken as given here, whether or not it would form and last at a process's temperature."}, "notation": "A star marks what is bound to the surface, and an inhibitor's group is written as its formula in square brackets.", "series": [{"series": "Selective deposition: MoCl₅ [molybdenum pentachloride] on a layer of SiMe₂(C₂H₄CF₃)(NMe₂) [(dimethylamino)dimethyl(3,3,3-trifluoropropyl)silane] on each surface", "what_changes": "the surface"}, {"series": "Selective deposition: each precursor on a layer of SiMe₂(C₂H₄CF₃)(NMe₂) [(dimethylamino)dimethyl(3,3,3-trifluoropropyl)silane] on bare W(110)", "what_changes": "the precursor"}, {"series": "Selective deposition: MoCl₅ [molybdenum pentachloride] on a layer of each inhibitor on bare W(110)", "what_changes": "the inhibitor"}], "method": {"slab": "The slab was cut from the bulk crystal, with 4 atomic layers. The lowest 2 are held at the bulk's places. Its pattern was then repeated in a wider cell. Learned potentials proposed the layer's packing. For this record DFT relaxed all but the 42 held atoms of the slab's 140 (W₈₄Si₂C₁₄H₃₂N₂F₆), in a periodic cell of 12.94 by 12.94 Å at 118° (1.48 nm²) that is 27.5 Å high. Those atoms and that height are the full layer's.", "dft": "Plane-wave PAW DFT, with a cutoff of 570 eV (around which the plane waves fade out), a 2×2 mesh of k-points shifted from Γ by 0.5 and 0.5 of a step, Gaussian smearing of 0.2 eV and a dipole correction. Each gas is one molecule in a box, at the same cutoff. Structures were converged on r²SCAN+rVV10's own forces, to 0.05 eV/Å, or at worst 0.1, unless a doubt says otherwise, by our optimiser, in which a learned potential only chooses the next point. Each energy is then a single point with a search for lower electronic states, magnetic ones included. The values in optB88-vdW and rev-vdW-DF2 are such single points on r²SCAN+rVV10's structures, and not those methods' own minima or saddles.", "search": "The structures were proposed by the potential PET-MAD (PET-MAD-S 1.6, learned from r²SCAN without spin), with D3(BJ) added. For binding, the whole precursor was dropped on the layer from up to 32 starts, and the lowest were briefly annealed with the layer. A reaction's own start counts as bound too, unless the potential's way in to it has a hump that would hinder it. A lower start behind such a hump is noted, or listed as a reaction if it binds by over 1.8 eV. Each search's energies count from the lowest, in DFT, of a few forms of the layer alone, among them any lower one that it had itself made. These reactions were searched, unless a note says otherwise: the sort that is fastest on the clean face and up to two others, at the roomiest places that the layer leaves, and the likeliest of a few sorts of attack on the inhibitor. For each, the precursor was lowered into the layer from up to 32 starts, held with its bonds half made, and annealed. The lowest structures were climbed to saddles, or scanned along those bonds. Where the top was low, the precursor was also drawn back out by stages, to look for a higher point on its way in. DFT then converged the best path's top and its products, but didn't follow the path between them. A saddle has a negative curvature in DFT along the reacting bonds, and may have soft unstable motions besides. Where none was reached, the top is a structure that springs held, without the springs' energy, which can lie above or below the true saddle. Where the way in has a top too, the values are for the one whose free energy at 500 K is estimated to be higher, and each rate takes whichever is higher by its own method and temperature. A second learned potential also annealed some of the best structures, and its structure is used where DFT found that clearly lower. A lower pose or path, or another reaction altogether, may exist.", "states": "All of these are r²SCAN+rVV10's, unless a key names another method. An atom's number is its place in the cell, and a bonded neighbour is any atom within about 1.3 times the sum of the covalent radii, which at a saddle can be a mere contact. Energies count from the surface before the step, with any arriving gas far away. Atoms' moments are Hirshfeld's. The dipole is the whole cell's, and is positive where its positive end is on top. The room above a site is the mean distance to the inhibitors' nearest heavy atom from points 1.5, 3 and 4.5 Å above it, each counted up to 6 Å. Positions are those of the precursor and the atoms that hold it, with the vacuum along +z.", "rates": "Rates are by transition-state theory, from each named method's energies on r²SCAN+rVV10's structures, with a value for each temperature. The spread is the range of the methods' logarithms. rev-vdW-DF2 and optB88-vdW are close kin, so their agreement shows little. Gases are ideal, with their translation, rigid rotation, symmetry number and spin. Vibrations from the clean face are r²SCAN+rVV10's harmonic ones for the same sort of state without the inhibitor, so they leave out any entropy that crowding takes. Estimated vibrations come from a rule of ours, which turns a gas's rigid motions into soft vibrations and is fitted to calculated ones, so their prefactors are only typical ones. On 919 calculated states, most of them outside that fit, it misses the free energy's thermal part by 12% on average (about 13-fold in a rate at 280 °C), and by far more with bulky ligands, so it's shifted to match a like calculated state where there is one. Every site is taken to cover 0.2 nm², to match the calculated one, to ignore its neighbours and to trap each molecule that strikes it while it's empty. Desorption follows from that by detailed balance. “At once” marks a constant over kT/h, about 10¹³ s⁻¹, where this theory fails and no spread is given. A reaction's rate is how fast an unreacted site is converted for good, if that were its only reaction. A product can fall back until its by-product leaves, or until a further step uses it up, which is assumed to take a second. Only the time that a site spends unreacted is counted, so a rate can exceed that step's. A reaction with no barrier, whose product lies below the bound molecule, is taken straight from the gas, with no wait as that molecule, so its rate is an upper limit. The rate includes the wait for a molecule, so it can't exceed the collisions, and methods that all reach that limit may still differ on the barrier. Tunnelling, other conformers and a weakly bound molecule's free gliding are left out, so the spread isn't the whole error. These are single steps on an ideal face, and not rates of growth."}, "known_errors": ["This method's transition states missed our check against measurements: r²SCAN+rVV10 put 18 of 19, mostly of small molecules on silicon and metals, lower against the gas than experiments do, and was off by 0.38 eV on average (76% of their mean size, or 3.7 decades in a rate at 250 °C), and rev-vdW-DF2 by 0.30 eV (59%). A second check judged r²SCAN+rVV10's mean errors by pass marks that we fixed beforehand. Its measurements are mostly of small molecules, and its desorptions mostly of weakly bound ones, near 200 K. The 55 free-energy barriers to desorption from metals were 22% off, mostly too high, which passes, but is no better than guessing one value for all (rev-vdW-DF2 was 30% off, mostly too low, and misses). Without Au and Ag r²SCAN+rVV10's error is 32%, which would miss. The 31 on bare oxides and graphite were 18% off, which passes (rev-vdW-DF2 was 29% off, and misses). The 20 prefactors of desorption were 1.5 decades off, mostly too high, which only just passes, but is no better than guessing one value for all. The 16 free-energy barriers to a first reaction on metals were 26% off, mostly too low, which misses (rev-vdW-DF2 was 26% off, mostly too low, and misses). The 14 free-energy barriers to a layer's decomposition on metals were 51% off, mostly too high, which misses, and is no better than guessing one value for all (rev-vdW-DF2 was 50% off, and misses). The worst was four times too high, in a perfect layer that left its fragments no free site, and 3 more layers gave no value. The 10 chances that a precursor reacts at a collision were 4.2 decades off, too high in 8, which misses, and is no better than guessing one value for all (rev-vdW-DF2 was 4.0 decades off, too high in 8, and misses). About half of those references are our estimates from the dose that saturates a face, whereas the calculation is for its best site. The 12 chances that H₂ or CH₄ reacts at a collision with a metal were 1.6 decades off, too high in 12, which passes (rev-vdW-DF2 was 1.0 decades off, too high in 10, and passes). The 43 full layers' densities were 27% off, which misses. On metals the outcome was right for 42 of 43 molecules that react on heating, and 18 of 27 that leave whole, which misses. Another 5 of its slowest cases hadn't ended. No rate was checked for a precursor of Mo, Ru or Hf, on a native oxide, or for any precursor on a layer.", "The layer is one packing in a small periodic cell, on an ideal slab, and a missing molecule repeats in every cell. A real layer has a range of gaps, and boundaries and dirt, and can spread aside to make room. A co-reactant can also change it, as by hydrolysing a silane's remaining ligands. So these numbers don't say whether a real film grows. No barrier in a layer has been checked against a measurement.", "Forty cases on layers were searched again, from another seed and with twice the effort. In r²SCAN+rVV10, 76 bound states moved by 0.06 eV on average (5% of the binding), and three were lower by 0.2 to 0.9 eV. 126 reactions' tops moved by 0.15 eV (13% of their mean distance from the gas's level): 12 were lower by 0.2 to 1.3 eV, and 14 higher by 0.2 to 1.0. So the fastest rate at 250 °C moved over a hundredfold on 17 of 75 faces. Both searches share their potentials and their rules for sites, and can miss the same path.", "Outside the rates, energies are electronic ones, extrapolated to no smearing, with no zero-point, thermal or entropy terms and no spin–orbit coupling. They hold for this slab and coverage, and the slab's size wasn't varied for this case.", "These are calculated steps on ideal slabs, and no forecast of whether or where a film grows, even where the methods agree. A rule that we built on such steps called 22 of 50 published cases of selective deposition rightly (44%), where always saying “no selectivity” gets 25."], "on_the_full_layer": {"the_layer_alone": {"room_above_the_roomiest_site_Å": 2.6, "work_function_eV": 3.99, "dipole_e_Å": 0.86}, "binding": {"doubts": ["Some of these results are doubtful; see the notes after them."], "value": {"quantity": "adsorption energy of the whole precursor, which is negative where it binds", "eV": {"r²SCAN+rVV10": -5.93, "optB88-vdW": -5.25, "rev-vdW-DF2": -5.37}, "agreement": "The slab's 3 methods with dispersion agree on the sign, and span 0.68 eV, or 11% of r²SCAN+rVV10's value."}, "held_by": "bonding of its Mo to the face's W and bonding of its Cl to the face's W", "shortest_distances_Å": {"its Cl to the face's W": 2.45, "its Mo to the face's W": 2.54}, "height_of_its_Mo_above_the_undisturbed_layer's_highest_heavy_atom_Å": -5.0, "bader_charge_of_the_bound_molecule_e": -2.01, "notes_on_the_results": {"doubts": ["The search moved inhibitors by up to 2.9 Å across the face, and the energies include that. No barrier to those moves was calculated, so the layer may block more than this shows."]}}, "reactions": [{"sort": "scission of its Mo–Cl bond", "equation": "MoCl₅ → MoCl₄* + Cl*", "outcome": "Its products didn't keep their bonds as DFT relaxed them."}, {"sort": "the reaction of a pose as DFT relaxed it", "equation": "MoCl₅ → its products* (Mo–Cl parted)", "outcome": "A pose that the learned potential had reached from the gas, with springs keeping the precursor whole, reacted as DFT relaxed it. No barrier before that pose was searched for.", "values": [{"quantity": "reaction energy with all the products on the surface, from the layer and the gas apart", "eV": {"r²SCAN+rVV10": -2.76, "optB88-vdW": -2.4, "rev-vdW-DF2": -2.18}, "agreement": "The slab's 3 methods with dispersion agree on the sign, and span 0.58 eV, or 21% of r²SCAN+rVV10's value."}], "states": [{"state": "the products on the surface", "energy_eV": -2.76, "height_of_its_Mo_above_the_undisturbed_layer's_highest_heavy_atom_Å": -2.3, "bonded_neighbours_Å": {"Mo141": "Cl143 2.26, Cl142 2.27, Cl145 2.29, Cl146 2.30, Cl144 2.84"}, "bader_charges_e": {"Mo141": 1.78}, "moments_muB": {"cell": 2.26, "Mo141": 1.79}, "work_function_eV": 4.85, "dipole_e_Å": 0.16}], "positions_Å": {"the products on the surface": "W79 -5.79 8.78 12.72; W83 -3.29 9.87 12.66; Mo141 -4.45 10.40 17.53; Cl142 -2.91 11.91 16.82; Cl143 -4.56 11.11 19.68; Cl144 -4.30 9.29 14.92; Cl145 -3.59 8.33 18.05; Cl146 -6.65 10.82 17.03"}}], "not_searched": ["No further reaction was searched, since in the learned potential the precursor reacts freely with the face itself."], "note_on_the_rates": "The bound precursor hardly leaves at these temperatures, so its metal is taken up however slowly it then reacts.", "rates": {"celsius": [250, 400, 550], "gas_pressure_Pa": 10, "log10_collisions_with_a_site_per_second": [4.1, 4.1, 4.0], "the_whole_molecule": {"vibrations": "estimated", "entropy_of_adsorption_J_per_mol_K_at_400_C_and_1_bar": -207, "desorption": {"log10_prefactor_per_second_at_400_C": 18.7, "arrhenius_activation_energy_eV_at_400_C": {"r²SCAN+rVV10": 5.85, "rev-vdW-DF2": 5.29, "optB88-vdW": 5.17}, "log10_rate_constant_per_second": {"r²SCAN+rVV10": [-37.7, -25.1, -17.2], "rev-vdW-DF2": [-32.3, -20.9, -13.7], "optB88-vdW": [-31.1, -20.0, -13.0], "spread": [6.6, 5.1, 4.2]}}, "log10_share_of_sites_taken_if_it_did_not_react": {"r²SCAN+rVV10": [0.0, 0.0, 0.0], "rev-vdW-DF2": [0.0, 0.0, 0.0], "optB88-vdW": [0.0, 0.0, 0.0], "spread": [0.0, 0.0, 0.0]}}, "reactions": [{"equation": "MoCl₅ → its products* (Mo–Cl parted)", "note": "No barrier was found on the path to its product. By r²SCAN+rVV10 at 250 °C its product mostly falls back, so its rate rests on the assumed further step, and would be higher if that is quicker.", "vibrations": "estimated", "log10_rate_of_first_reaching_its_product_per_site_per_second": {"r²SCAN+rVV10": [-17.6, -10.6, -6.2], "rev-vdW-DF2": [-17.7, -10.7, -6.3], "optB88-vdW": [-14.4, -8.2, -4.2], "spread": [3.3, 2.5, 2.1]}, "log10_rate_per_site_per_second": {"r²SCAN+rVV10": [-30.6, -23.8, -19.4], "rev-vdW-DF2": [-30.7, -23.9, -19.5], "optB88-vdW": [-27.4, -21.3, -17.4], "spread": [3.3, 2.6, 2.1]}}]}}, "on_the_layer_with_one_molecule_missing": {"the_layer_alone": {"room_above_the_roomiest_site_Å": 3.9, "work_function_eV": 4.04, "dipole_e_Å": 0.82}, "binding": {"value": {"quantity": "adsorption energy of the whole precursor, which is negative where it binds", "eV": {"r²SCAN+rVV10": -6.41, "optB88-vdW": -5.77, "rev-vdW-DF2": -5.88}, "agreement": "The slab's 3 methods with dispersion agree on the sign, and span 0.64 eV, or 10% of r²SCAN+rVV10's value."}, "held_by": "bonding of its Mo to the face's W and bonding of its Cl to the face's W", "shortest_distances_Å": {"its Mo to the face's W": 2.58}, "height_of_its_Mo_above_the_undisturbed_layer's_highest_heavy_atom_Å": -2.8, "bader_charge_of_the_bound_molecule_e": -2.07}, "reactions": [{"sort": "scission of its Mo–Cl bond", "equation": "MoCl₅ → MoCl₄* + Cl*, where the product has changes beyond this equation (2 more Cl parted from the Mo)", "outcome": "DFT converged a saddle. On the way in between the inhibitors, the potential found no hump that lay above both its own top of the reaction and a level 1.1 eV under the gas.", "doubts": ["Some of these results are doubtful; see the notes after them."], "values": [{"quantity": "energy of the saddle, from the layer and the gas apart", "eV": {"r²SCAN+rVV10": -6.24, "optB88-vdW": -5.67, "rev-vdW-DF2": -5.66}, "agreement": "The slab's 3 methods with dispersion agree on the sign, and span 0.58 eV, or 9% of r²SCAN+rVV10's value."}, {"quantity": "barrier, from the bound precursor to the saddle", "eV": {"r²SCAN+rVV10": 0.18, "optB88-vdW": 0.1, "rev-vdW-DF2": 0.22}, "agreement": "The slab's 3 methods with dispersion span 0.12 eV, or 67% of r²SCAN+rVV10's value."}, {"quantity": "that top less the same reaction's on the clean face, each from its own reactants apart, in its own cell and at its own best site, which needn't be the same one", "eV": {"r²SCAN+rVV10": 0.52, "optB88-vdW": 0.33, "rev-vdW-DF2": 0.47}, "agreement": "The slab's 3 methods with dispersion agree on the sign, and span 0.19 eV, or 37% of r²SCAN+rVV10's value."}, {"quantity": "reaction energy with all the products on the surface, from the layer and the gas apart", "eV": {"r²SCAN+rVV10": -8.33, "optB88-vdW": -7.58, "rev-vdW-DF2": -7.74}, "agreement": "The slab's 3 methods with dispersion agree on the sign, and span 0.75 eV, or 9% of r²SCAN+rVV10's value."}], "states": [{"state": "the reaction's top", "energy_eV": -6.24, "lengths_Å": {"Mo113–Cl115": 2.41, "Mo113–W76": 3.86, "Cl115–W75": 3.61}, "height_of_its_Mo_above_the_undisturbed_layer's_highest_heavy_atom_Å": -2.7, "bonded_neighbours_Å": {"W75": "10 W at 2.64 to 3.14", "W76": "10 W at 2.65 to 3.20", "Mo113": "Cl118 2.40, Cl115 2.41, Cl117 2.46, Cl114 2.52, Cl116 2.61, W73 2.47, W72 3.32, W68 3.37", "Cl115": "Mo113 2.41, W72 2.52"}, "bader_charges_e": {"W75": -0.03, "W76": 0.07, "Mo113": 1.31, "Cl115": -0.6}, "moments_muB": {"cell": 1.17, "W75": -0.01, "W76": -0.02, "Mo113": 1.17, "Cl115": 0.05}, "work_function_eV": 4.98, "dipole_e_Å": 0.05}, {"state": "the products on the surface", "energy_eV": -8.33, "lengths_Å": {"Mo113–Cl115": 5.06, "Mo113–W76": 2.51, "Cl115–W75": 2.57}, "height_of_its_Mo_above_the_undisturbed_layer's_highest_heavy_atom_Å": -3.0, "bonded_neighbours_Å": {"W75": "Cl115 2.57, 10 W at 2.65 to 3.17", "W76": "Mo113 2.51, 10 W at 2.69 to 3.17", "Mo113": "Cl114 2.34, Cl118 2.35, W73 2.49, W76 2.51, W77 2.93, W72 2.95", "Cl115": "W79 2.57, W75 2.57, W80 2.59"}, "bader_charges_e": {"W75": 0.11, "W76": 0.03, "Mo113": 0.47, "Cl115": -0.65}, "work_function_eV": 4.12, "dipole_e_Å": 0.76}], "notes_on_the_results": {"doubts": ["Its saddle wasn't followed down to the reactants and the products.", "Bonds that the equation doesn't show have changed in the products on the surface (Mo113–Cl116 and Mo113–Cl117 parted), and its energy includes that."]}}, {"sort": "the reaction of a pose as DFT relaxed it", "equation": "MoCl₅ → its products* (Mo–Cl parted)", "outcome": "A pose that the learned potential had reached from the gas, with springs keeping the precursor whole, reacted as DFT relaxed it. No barrier before that pose was searched for.", "values": [{"quantity": "reaction energy with all the products on the surface, from the layer and the gas apart", "eV": {"r²SCAN+rVV10": -7.15, "optB88-vdW": -6.41, "rev-vdW-DF2": -6.53}, "agreement": "The slab's 3 methods with dispersion agree on the sign, and span 0.74 eV, or 10% of r²SCAN+rVV10's value."}], "states": [{"state": "the products on the surface", "energy_eV": -7.15, "height_of_its_Mo_above_the_undisturbed_layer's_highest_heavy_atom_Å": -3.0, "bonded_neighbours_Å": {"Mo113": "Cl117 2.33, Cl114 2.49, Cl115 2.56, W73 2.58, W76 2.63, W77 2.65, W72 3.30"}, "bader_charges_e": {"Mo113": 0.78}, "work_function_eV": 4.3, "dipole_e_Å": 0.61}], "positions_Å": {"the products on the surface": "W68 4.98 2.20 12.64; W72 7.68 0.55 12.64; W73 7.52 3.34 12.69; W74 7.29 5.96 12.67; W75 10.42 -1.11 12.67; W76 10.28 1.59 12.65; W77 10.02 4.31 12.73; W78 9.84 7.13 12.64; W79 7.16 8.78 12.65; W81 12.81 2.70 12.70; W82 12.57 5.49 12.62; Mo113 9.07 2.76 14.66; Cl114 6.75 1.86 14.72; Cl115 10.24 0.51 14.99; Cl116 8.09 7.32 14.58; Cl117 9.17 3.95 16.67; Cl118 11.91 4.17 14.63"}}], "not_searched": ["No further reaction was searched, since in the learned potential the precursor reacts freely with the face itself."], "note_on_the_rates": "The bound precursor hardly leaves at these temperatures, so its metal is taken up however slowly it then reacts.", "rates": {"celsius": [250, 400, 550], "gas_pressure_Pa": 10, "log10_collisions_with_a_site_per_second": [4.1, 4.1, 4.0], "the_whole_molecule": {"vibrations": "estimated", "entropy_of_adsorption_J_per_mol_K_at_400_C_and_1_bar": -207, "desorption": {"log10_prefactor_per_second_at_400_C": 18.7, "arrhenius_activation_energy_eV_at_400_C": {"r²SCAN+rVV10": 6.33, "rev-vdW-DF2": 5.8, "optB88-vdW": 5.69}, "log10_rate_constant_per_second": {"r²SCAN+rVV10": [-42.3, -28.7, -20.1], "rev-vdW-DF2": [-37.3, -24.8, -16.9], "optB88-vdW": [-36.1, -23.9, -16.1], "spread": [6.2, 4.8, 4.0]}}, "log10_share_of_sites_taken_if_it_did_not_react": {"r²SCAN+rVV10": [0.0, 0.0, 0.0], "rev-vdW-DF2": [0.0, 0.0, 0.0], "optB88-vdW": [0.0, 0.0, 0.0], "spread": [0.0, 0.0, 0.0]}}, "reactions": [{"equation": "MoCl₅ → MoCl₄* + Cl*, where the product has changes beyond this equation (2 more Cl parted from the Mo)", "vibrations": "from the clean face and estimated", "over_its_transition_state_from_the_bound_molecule": {"log10_prefactor_per_second_at_400_C": 13.2, "log10_rate_constant_per_second": {"r²SCAN+rVV10": [11.0, 11.4, 11.8], "rev-vdW-DF2": [10.5, 11.1, 11.5], "optB88-vdW": [11.7, 12.0, 12.2], "spread": [1.2, 0.9, 0.7]}}, "log10_rate_per_site_per_second_if_it_were_the_only_reaction": {"r²SCAN+rVV10": [4.1, 4.1, 4.0], "rev-vdW-DF2": [4.1, 4.1, 4.0], "optB88-vdW": [4.1, 4.1, 4.0], "spread": [0.0, 0.0, 0.0]}}, {"equation": "MoCl₅ → its products* (Mo–Cl parted)", "note": "No barrier was found on the path to its product, so its rate is an upper limit.", "vibrations": "estimated", "log10_chance_that_a_colliding_molecule_reacts_before_it_leaves": {"r²SCAN+rVV10": [0.0, 0.0, 0.0], "rev-vdW-DF2": [0.0, 0.0, 0.0], "optB88-vdW": [0.0, 0.0, 0.0], "spread": [0.0, 0.0, 0.0]}, "log10_rate_per_site_per_second_if_it_were_the_only_reaction": {"r²SCAN+rVV10": [4.1, 4.1, 4.0], "rev-vdW-DF2": [4.1, 4.1, 4.0], "optB88-vdW": [4.1, 4.1, 4.0], "spread": [0.0, 0.0, 0.0]}}]}}, "run_times": ["annealing of the layer with the learned potential PET-MAD and D3(BJ), 2 runs (112 to 140 atoms): 322 to 438 s each on 16 vCPUs (AMD EPYC).", "search for the precursor's poses on the layer with the learned potential PET-MAD and D3(BJ), 2 runs (118 to 146 atoms): 610 to 650 s each on 16 vCPUs (AMD EPYC, Intel Xeon).", "search for the precursor's reaction in the layer with the learned potential PET-MAD and D3(BJ), 2 runs (118 to 146 atoms): 2,190 to 3,587 s each on 16 vCPUs (AMD EPYC).", "r²SCAN+rVV10 relaxation of a molecule in the DFT code, with the learned potential PET-MAD choosing the steps (6 atoms): 93 s on 8 vCPUs (AMD EPYC).", "r²SCAN+rVV10 single point of a molecule in the DFT code, with a search for lower electronic states (6 atoms): 97 s on 8 vCPUs (AMD EPYC).", "r²SCAN+rVV10 relaxation, with the learned potential PET-MAD choosing the steps, 7 runs (118 to 146 atoms): 540 to 2,177 s each on 32 vCPUs (AMD EPYC, Intel Xeon).", "anneals by molecular dynamics, and relaxations with a learned potential, and not DFT, 3 runs (118 to 146 atoms): 46 to 196 s each on one shared H100.", "r²SCAN+rVV10 single point, with a search for lower electronic states, 6 runs (118 to 146 atoms): 448 to 2,122 s each on 32 vCPUs (AMD EPYC, Intel Xeon).", "r²SCAN+rVV10 relaxation, with the learned potential PET-MAD choosing the steps, 2 runs (112 to 140 atoms): 96 to 167 s each on 16 vCPUs (Intel Xeon).", "r²SCAN+rVV10 single point, with a search for lower electronic states, 2 runs (112 to 140 atoms): 1,629 to 3,234 s each on 16 vCPUs (Intel Xeon).", "rev-vdW-DF2 single point, with a search for lower electronic states, 4 runs (112 to 140 atoms): 548 to 1,713 s each on 16 vCPUs (AMD EPYC, Intel Xeon).", "optB88-vdW single point, with a search for lower electronic states, 4 runs (112 to 140 atoms): 430 to 1,815 s each on 16 vCPUs (AMD EPYC, Intel Xeon).", "rev-vdW-DF2 single point of a molecule in the DFT code, with a search for lower electronic states (6 atoms): 44 s on 8 vCPUs (AMD EPYC).", "optB88-vdW single point of a molecule in the DFT code, with a search for lower electronic states (6 atoms): 38 s on 8 vCPUs (AMD EPYC).", "rev-vdW-DF2 single point, with a search for lower electronic states, 4 runs (118 to 146 atoms): 216 to 672 s each on 32 vCPUs (AMD EPYC, Intel Xeon).", "optB88-vdW single point, with a search for lower electronic states, 4 runs (118 to 146 atoms): 211 to 503 s each on 32 vCPUs (AMD EPYC, Intel Xeon).", "r²SCAN+rVV10 search for a saddle in the DFT code, with the learned potential PET-MAD choosing the steps (118 atoms): 3,385 s on 32 vCPUs (Intel Xeon)."]}